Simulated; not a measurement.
{"formula": "Nb4Co5As5", "space_group": "I-4", "property": "dielectric response", "method": {"name": "r²SCAN perturbation theory, at 0 K", "program": "dft"}, "notes": ["In our tests on crystals that have gaps under 1.5 eV and no Pb or Bi, the electronic permittivity was up to 40% off.", "The indices and the reflectance, at normal incidence, hold well below the gap and above the vibrations, and the polarisability is by Clausius and Mossotti's relation. A single permittivity is a mean over directions, and the single index and the reflectance follow from the mean electronic permittivity. The principal indices are listed lowest first, and the birefringence is their spread.", "Tensors have x along a and y in the plane of a and b, and a Born tensor is that of the atom at its site's listed position, with a row for each direction of the field. An element's sites are numbered in the structure's order.", "The listed frequencies are harmonic, at Γ and transverse, with each degenerate set given once. Stability away from Γ wasn't calculated.", "The static permittivity is for a cell that keeps its shape, so it leaves out any part from a piezoelectric strain.", "The remaining notes are on the crystal's structure and ground state.", "The gap in r²SCAN is typically 20 to 30% too narrow, by our tests."], "caution": "Some of these results are doubtful; see the notes after them.", "values": {"static_permittivity": 27.7, "electronic_permittivity": 19.0, "ionic_permittivity": 8.61, "refractive_index": 4.36, "principal_refractive_indices": [4.358, 4.358, 4.377], "birefringence": 0.019, "reflectance_below_the_gap": 0.393, "electronic_polarisability_Å3_per_formula_unit": 45.4, "static_permittivity_tensor": [[27.6, 0, 0], [0, 27.6, 0], [0, 0, 27.8]], "electronic_permittivity_tensor": [[19.0, 0, 0], [0, 19.0, 0], [0, 0, 19.2]], "born_charges_e": [{"site": "Nb", "mean": 4.12, "tensor": [[4.17, 0.15, -0.46], [0.24, 4.12, -0.26], [0.28, -0.07, 4.08]]}, {"site": "Co1", "mean": -5.37, "tensor": [[-5.19, -0.65, 0], [0.65, -5.19, 0], [0, 0, -5.74]]}, {"site": "Co2", "mean": -4.91, "tensor": [[-5.24, 0.67, -0.53], [0.22, -4.63, -0.98], [-0.04, -0.47, -4.84]]}, {"site": "As1", "mean": 1.34, "tensor": [[1.23, 0, 0], [0, 1.23, 0], [0, 0, 1.55]]}, {"site": "As2", "mean": 1.79, "tensor": [[1.78, -0.07, 0.1], [-0.04, 1.8, 0.13], [0.07, 0.12, 1.81]]}], "infrared_active_frequencies_cm-1": [131, 144, 149, 162, 166, 181, 204, 220, 222, 225, 247, 250, 261, 270, 273, 279, 283, 291, 299, 304], "permittivity_that_each_adds": [0.0, 0.0, 0.0, 0.01, 0.01, 0.05, 0.02, 0.05, 0.02, 0.02, 0.07, 0.03, 0.0, 1.49, 0.0, 0.45, 2.51, 3.13, 0.23, 0.49], "other_optical_frequencies_cm-1": [140, 154, 174, 198, 220, 240, 253, 291, 296], "highest_polar_longitudinal_frequency_cm-1": 345}, "structure": {"cell": {"a": 8.86, "c": 5.655}, "sites": [["Nb", "8g", 0.098, 0.2004, 0.2522], ["Co", "2a", 0, 0, 0], ["Co", "8g", 0.106, 0.7093, 0.4871], ["As", "2c", 0, 0.5, 0.25], ["As", "8g", 0.0944, 0.2127, 0.7516]], "relaxed_in": "r²SCAN", "starting_structure": "a calculated one from the Open Quantum Materials Database"}, "ground_state": {"method": "r²SCAN", "program": "dft", "energy_above_hull_meV_per_atom": 0, "magnetic_order": "none"}, "notes_on_the_results": {"notes": ["The k-mesh may be coarse for the vibrations. It wasn't refined further, since a small error in their forces would change the static permittivity by under 4%.", "The least direct gap is only 1.34 eV in r²SCAN, whose gaps are usually too narrow, so the electronic permittivity and the figures that grow with it may be too large. In our tests r²SCAN's ε∞ was 7% above measurement in GaAs, but 29% in Cu₂O, whose band edge has d states.", "Of the 8.61 that the ions add to the mean permittivity, 3.13 comes from the vibration at 291 cm⁻¹ (kinetic energy 58% Co, 26% Nb and 17% As), 2.51 from that at 283 cm⁻¹ (66% Co and 25% Nb) and 1.49 from that at 270 cm⁻¹ (56% Co, 25% As and 20% Nb). The polar vibrations' mean frequency, weighted by what each adds and taken over inverse squares, is 283 cm⁻¹.", "The lowest optical vibration's kinetic energy is 80% As and 15% Nb, and the highest one's 50% Co, 30% Nb and 20% As."], "on_the_method": {"known_error": "In our tests against measurements, in r²SCAN, electronic permittivities over 5, in transition metals' compounds, were typically 16% too high (12 crystals), and static ones from 20 to 40 were 16% off (20, mostly measured at room temperature)."}}, "run_times": {"this_property": ["r²SCAN DFPT Γ-point phonons, permittivity and Born charges with their ground state (14 atoms, 96 k-points, further k-points of its own for the field's response): 3.1 min on 16 vCPUs (Intel Xeon)."]}}